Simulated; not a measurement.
{"formula": "Sr2ScO3Cl", "space_group": "P4/nmm", "property": "spin–orbit splittings at the band edges", "method": {"name": "r²SCAN with spin–orbit coupling", "program": "dft", "known_error": "In our tests on 11 semiconductors with no atom heavier than tellurium, r²SCAN's split-off energies were typically 5% under the measured ones (in Carrier and Wei, arXiv:cond-mat/0403409), while its gaps are usually too narrow, and its spin splittings have had only one test against measurement (Sakano et al., arXiv:1205.3005)."}, "notes": ["The bands, and so the gap, were made self-consistent with spin–orbit coupling, with no atom moved.", "The crystal has an inversion, which with time reversal keeps every level twofold, so no band's spins are split.", "Coordinates of k are in the reciprocal axes of the conventional cell.", "The remaining notes are on the crystal's structure and ground state.", "The gap in r²SCAN is typically 20 to 30% too narrow, by our tests."], "structure": {"origin_choice": 2, "cell": {"a": 4.08, "c": 14.119}, "sites": [["Sr", "2c", 0.25, 0.25, 0.0958], ["Sr", "2c", 0.25, 0.25, 0.3474], ["Sc", "2c", 0.25, 0.25, 0.7863], ["O", "2c", 0.25, 0.25, 0.926], ["O", "4f", 0.75, 0.25, 0.2366], ["Cl", "2c", 0.25, 0.25, 0.5753]], "relaxed_in": "r²SCAN", "starting_structure": "a calculated one from the Open Quantum Materials Database"}, "values": {"r²SCAN_gap_without_the_coupling_eV": 4.61, "r²SCAN_gap_with_the_coupling_eV": 4.61, "valence_top_at": "near k = (0.5, 0.5, 0.33)", "conduction_bottom_at": "Γ", "valence_spin_splitting_meV": 0, "valence_spin_splitting_coefficient_α_eV_Å": 0, "conduction_spin_splitting_meV": 0, "conduction_spin_splitting_coefficient_α_eV_Å": 0}, "ground_state": {"method": "r²SCAN", "program": "dft", "energy_above_hull_meV_per_atom": 0, "magnetic_order": "none"}, "notes_on_the_results": {"notes": ["Without the coupling, neither edge is a threefold level that lies clear of the other bands, so no split-off energy is given."]}, "run_times": {"this_property": ["r²SCAN+SOC single point with band energies (14 atoms, 36 k-points, with a search for the band edges over many further k-points): 13 s on 16 vCPUs (Intel Xeon)."]}}